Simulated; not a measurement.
{"formula": "Y3Co3Si7", "space_group": "Amm2", "property": "optical response and colour of a metal", "method": {"name": "r²SCAN", "program": "dft", "known_error": "In our tests on 21 metals, its reflectance near 633 nm missed the measured one by 4 percentage points in the median, but by 19 to 28 in copper, TiN and AuAl₂, and in an earlier test by 38 in VN."}, "notes": ["The spectrum is that of independent particles, without local fields or spin–orbit coupling. The free electrons' damping isn't calculated, but taken as 0.1 eV. The transitions between bands are smeared by 0.1 eV, and their lifetimes, which would smooth peaks and dips, are left out.", "A reflectance is a flat surface's at normal incidence, and the colour is that of its mirror reflection in daylight. They and ε are means over polarisations. The film is free-standing and has that mean ε, and the sunlight is AM1.5G. The sphere is far smaller than the wavelength, and a value for a range is a mean over photon energy.", "The lowest plasmon is taken as the first energy at which ε₁ rises through zero with an ε₂ under 2, or under 5 if that zero is sharp. The strongest peak of energy loss can lie far higher. Over 8 eV ε₁ often grazes zero, so the plasmon can be many eV wide, and another zero could have counted. Its energy hasn't been tested against measurement.", "The remaining notes are on the crystal's structure and ground state.", "r²SCAN puts the magnetic metals Cr, Fe and Co too low in energy beside many of their compounds, so one that has been made can seem unstable, most of all where that element is among its competing phases."], "values": {"unscreened_plasma_energy_of_free_electrons_eV": 3.44, "least_unscreened_plasma_energy_over_polarisations_eV": 2.05, "polarisation_of_plasmon_and_onset": "along b", "lowest_plasmon_eV": 17.34, "interband_onset_eV": null, "reflectance_percent": {"450 nm": 48, "550 nm": 51, "633 nm": 55, "650 nm": 56}, "permittivity_at_633_nm": {"ε1": -0.37, "ε2": 20}, "interband_ε2": {"0.5 eV": 57, "0.75 eV": 39, "1 eV": 31, "1.25 eV": 26, "1.5 eV": 24, "2 eV": 19, "3 eV": 13, "5 eV": 9.5}, "plasmonic_quality_−ε1/ε2_at_633_nm": 0.02, "colour_CIELAB": {"L*": 77, "a*": 0, "b*": 4, "C*": 4}, "sunlight_absorbed_by_an_opaque_piece_percent": 44, "daylight_through_a_10_nm_film_percent": 24, "width_of_hyperbolic_range_eV": 0.0, "absorption_of_a_small_sphere_in_water_um2_per_um3": {"400 to 700 nm": 15, "700 to 1350 nm": 5.2}, "mean_interband_ε2_from_800_to_2500_nm": 33}, "structure": {"cell": {"a": 4.023, "b": 3.981, "c": 25.696}, "sites": [["Y", "2a", 0, 0, 0], ["Y", "2a", 0, 0, 0.3686], ["Y", "2b", 0.5, 0, 0.6833], ["Co", "2a", 0, 0, 0.1323], ["Co", "2b", 0.5, 0, 0.5453], ["Co", "2b", 0.5, 0, 0.8165], ["Si", "2a", 0, 0, 0.2156], ["Si", "2a", 0, 0, 0.5895], ["Si", "2a", 0, 0, 0.7774], ["Si", "2b", 0.5, 0, 0.0897], ["Si", "2b", 0.5, 0, 0.2771], ["Si", "2b", 0.5, 0, 0.4594], ["Si", "2b", 0.5, 0, 0.9046]], "relaxed_in": "r²SCAN", "starting_structure": "a calculated one, made by putting other elements into a structure from the Materials Project or the Crystallography Open Database and relaxing it with the learned potential PET-OMat"}, "ground_state": {"method": "r²SCAN", "program": "dft", "energy_above_hull_meV_per_atom": 10, "magnetic_order": "none"}, "notes_on_the_results": {"notes": ["The free electrons' plasma energy is 3.44 eV (3.9 along a, 4.1 along b and 2.0 along c). The plasmon is given for light polarised along b, where the crystal conducts best. That polarisation's ε₁ first rises through zero at 2.83 eV, but with an ε₂ of 13 that is too damped to count as a plasmon. The lowest zero that is sharp, or has little loss, is the plasmon at 17.34 eV.", "For light polarised along b, the ε₂ of the transitions between bands is already over 1 at 0.3 eV, the lowest energy that is looked at, so no onset is given. A clear window, in which it stays under 1 just above the plasmon, is looked for only where the plasmon lies under 5 eV.", "At 633 nm, by axis, ε is −1.7 + 18i along a, −4.6 + 20i along b and 5.2 + 22i along c. Depending on the polarisation, it reflects 54% along a, 58% along b and 52% along c, a contrast of 6 points.", "The absorption of a small sphere of it in water has no strong, clear peak between 0.5 and 5 eV, but rises to 51 μm² per μm³ by 5 eV. The sphere's plasmon needs ε₁ near −3.5 and a small ε₂.", "From 3.69 eV to 5.27 eV, ε₁ is negative for one polarisation and positive for another, and that is the widest of several such stretches. But to count as hyperbolic it has to be larger in size than ε₂ in both, and no such range is 0.05 eV wide. Within that stretch it comes nearest at 3.88 eV, where ε is 1.7 + 11i along a, 0.67 + 13i along b and −1.4 + 12i along c."]}, "run_times": {"this_property": ["r²SCAN single point with independent-particle optics (13 atoms, 432 k-points, 150 bands, k·p interpolation between the k-points): 57 s on 16 vCPUs (AMD EPYC)."]}}